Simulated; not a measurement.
{"formula": "Ca7Si3N2", "space_group": "P2/m", "property": "relaxed structure and formation energy", "method": {"name": "r²SCAN", "program": "dft", "known_error": "On alloys and other crystals with few anions or none in our tests, it missed measured formation enthalpies by 0.05 eV per atom and volumes by 1.5% on average. Its competing phases and elements may have used any of our builds. Put on one zero, their energies agreed within 0.13 meV per atom in nine of ten, but about one magnetic run in fifty ended in another state."}, "notes": ["A learned potential took the relaxation's first steps, and DFT finished it. No distortion of lower symmetry was looked for, except any that an order of spins or orbitals brings, so the crystal may be unstable against one.", "The hull is built from a list of measured and predicted phases of these elements, in the same method. Most of those were relaxed by a learned potential and then loosely by DFT, which in a few left the potential's cell as it was.", "The states at the Fermi level are averaged over about 0.1 eV.", "A label such as Ca1 counts that element's sites, in the structure's order.", "The formation energy is relative to fcc Ca, diamond Si and N₂ molecules.", "Our list of phases has no other structure of this formula, so none was compared."], "structure": {"cell": {"a": 4.751, "b": 4.775, "c": 11.877, "beta": 100.37}, "sites": [["Ca", "1a", 0, 0, 0], ["Ca", "2m", 0.1902, 0, 0.402], ["Ca", "2m", 0.4116, 0, 0.8049], ["Ca", "2n", 0.0881, 0.5, 0.1907], ["Si", "1e", 0.5, 0.5, 0], ["Si", "2n", 0.3393, 0.5, 0.5695], ["N", "2m", 0.0932, 0, 0.2092]], "relaxed_in": "r²SCAN", "before_relaxation": {"source": "a calculated one from the Alexandria database", "space_group": "P2/m", "cell": {"a": 4.74, "b": 4.809, "c": 11.951, "beta": 100.62}, "sites": [["Ca", "1a", 0, 0, 0], ["Ca", "2m", 0.1942, 0, 0.4023], ["Ca", "2m", 0.4087, 0, 0.8048], ["Ca", "2n", 0.0909, 0.5, 0.1912], ["Si", "1e", 0.5, 0.5, 0], ["Si", "2n", 0.3266, 0.5, 0.5684], ["N", "2m", 0.0965, 0, 0.2093]]}}, "values": {"formation_energy_eV_per_atom": -0.734, "energy_above_hull_meV_per_atom": 80, "cohesive_energy_eV_per_atom": 3.91, "band_gap_eV": 0.0, "states_at_fermi_level_per_eV_per_atom": 0.18, "unenhanced_sommerfeld_coefficient_mJ_per_K2_per_mol_of_atoms": 0.42, "density_g_per_cm3": 2.46, "volume_Å3_per_atom": 22.09, "magnetic_order": "none", "dimensions_of_bonding": 3, "is_polar": false, "nearest_neighbours_Å": {"Ca–N": 2.25, "Si–Si": 2.44, "Ca–Si": 3.11}, "neighbours": {"Ca1": "2 N at 2.44 Å (180° apart), 8 Ca (4 at 3.27 and 4 at 3.29 Å) and 4 Si at 3.37 Å", "Ca2": "1 N at 2.25 Å, 4 Si (2 at 3.11 and 2 at 3.25 Å) and 1 Ca at 3.19 Å [2 more Si at 3.53 Å]", "Ca3 and Ca4": "2 N at 2.37 to 2.40 Å (170 to 172° apart), 8 Ca at 3.27 to 3.43 Å and 2 Si at 3.25 to 3.30 Å [more Si from 3.57 Å]", "Si1": "12 Ca at 3.25 to 3.37 Å [cuboctahedron]", "Si2": "1 Si at 2.44 Å and 4 Ca (2 at 3.11 and 2 at 3.25 Å) [3 more Ca at 3.53 to 3.57 Å]", "N": "6 Ca at 2.25 to 2.44 Å [NCa₆ octahedron, angles 85 to 95°]"}, "lowest_mixture_of_other_formulas": [{"formula": "Ca2Si", "space_group": "Pnma", "share_of_atoms": 0.614, "formation_energy_eV_per_atom": -0.544, "structure_is_from": "the Materials Project"}, {"formula": "Ca5Si2N6", "space_group": "C2/c", "share_of_atoms": 0.295, "formation_energy_eV_per_atom": -1.348, "structure_is_from": "the Materials Project"}, {"formula": "Ca2N", "space_group": "R-3m", "share_of_atoms": 0.091, "formation_energy_eV_per_atom": -0.897, "structure_is_from": "the Materials Project"}], "energy_above_that_mixture_meV_per_atom": 80}, "notes_on_the_results": {"notes": ["No moments survive from a start with parallel spins.", "Its electrons could fill whole bands, but these overlap the next by at least 0.76 eV."]}, "run_times": {"relaxation_and_ground_state": ["The learned potential PET-MAD, first guess at the structure, which DFT may not use (12 atoms): 9 s on 4 vCPUs (AMD EPYC).", "r²SCAN single point, 2 runs (12 atoms): 11 s (120 k-points, light settings) and 13 s (40 k-points, spin-polarised) on 4 vCPUs (AMD EPYC).", "r²SCAN single point, 2 runs (12 atoms): 8 s (336 k-points) and 8 s (120 k-points, spin-polarised, light settings) on 16 vCPUs (AMD EPYC).", "r²SCAN relaxation (12 atoms, 140 k-points, 6 steps): 13 s on 16 vCPUs (AMD EPYC).", "r²SCAN single point with band energies (12 atoms, 168 k-points, bands at 270 k-points): 10 s on 16 vCPUs (AMD EPYC).", "Together these used 13 vCPU-minutes."]}}